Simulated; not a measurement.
{"formula": "Y3Rh", "space_group": "Pnma", "property": "magnetic ground state among collinear orders", "method": {"name": "r²SCAN", "program": "dft", "known_error": "On metals with no moment on V to Ni or in an f shell in our tests, it told rightly whether a magnet has a net moment or is an antiferromagnet in 4 of 7, gave moments to 7 of 18 that have no magnetic order, and made weak magnets' moments several times too large. Its competing phases and elements may have used one too. Put on one zero, their energies agreed within 0.13 meV per atom in nine of ten, but about one magnetic run in fifty ended in another state."}, "notes": ["The moments are spins alone, and a site's is that within a sphere whose radius is about 0.4 of its atom's shortest bond.", "A label such as Y1 counts that element's sites, in the structure's order."], "caution": "Some of these results are doubtful; see the notes after them.", "structure": {"cell": {"a": 7.149, "b": 9.6, "c": 6.356}, "sites": [["Y", "4c", 0.0392, 0.25, 0.1407], ["Y", "8d", 0.1726, 0.0652, 0.6749], ["Rh", "4c", 0.3807, 0.25, 0.9435]], "relaxed_in": "r²SCAN", "starting_structure": "a calculated one from the Materials Project"}, "values": {"magnetic_order": "ferromagnetic", "kind_of_order_is_decided_in_this_method": true, "net_moment_μB_per_formula_unit": 0.53, "magnetisation_T": 0.057, "site_moments_μB": {"Y1": 0.04, "Y2": 0.05, "Rh": 0.05}, "spin_polarisation_at_fermi_level_percent": -5, "list_of_orders": [{"order": "parallel spins", "energy_meV_per_magnetic_atom": 0}, {"order": "no moments", "energy_meV_per_magnetic_atom": 9.2}]}, "ground_state": {"method": "r²SCAN", "program": "dft", "energy_above_hull_meV_per_atom": 0}, "notes_on_the_results": {"notes": ["By their coarse meshes of k-points, the list's energies can be several meV off.", "The polarisation is averaged over about 0.1 eV, and is negative since it favours the minority spin.", "DFT often gives a metal weak moments that the real one lacks, so this one's may not be real.", "This is the lowest state found from nine collinear starts. The list's distances and energies, per Y or Rh atom, are from rougher runs with fewer k-points, on the structure relaxed from parallel spins. With the two compared states relaxed and with the full k-points, the best other state lies 7.6 meV per Y or Rh atom higher."]}}